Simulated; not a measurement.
{"formula": "Mo3Ga", "space_group": "Pm-3n", "property": "relaxed structure and ground state", "method": {"name": "vdW-DF3-opt2", "program": "VASP 6.6.1", "in_general": "The crystal is relaxed with density functional theory in VASP, a plane-wave PAW code, using vdW-DF3-opt2, a nonlocal van der Waals functional, with spin. DFT starts from a learned potential's guess (PET-MAD or PET-OMat) where that lies near the starting structure, and from the starting structure too where the guess goes far. A few collinear magnetic orders are tried wherever a moment survives, and the relaxation keeps the starting symmetry unless such an order lowers it. All this is at 0 K, for perfectly ordered crystals, without zero-point energy, spin–orbit coupling or a Hubbard U. VASP gives the energies, forces and stresses, and our own optimiser moves the atoms and the cell, with the stress corrected for the finite cutoff."}, "structure": {"cell": {"a": 4.939}, "sites": [["Mo", "6c", 0.25, 0, 0.5], ["Ga", "2a", 0, 0, 0]], "relaxed_in": "vdW-DF3-opt2", "starting_structure": "a measured one from the Crystallography Open Database", "before_relaxation": {"space_group": "Pm-3n", "cell": {"a": 4.945}, "sites": [["Mo", "6c", 0.25, 0, 0.5], ["Ga", "2a", 0, 0, 0]]}}, "values": {"volume_Å3_per_atom": 15.06, "density_g_per_cm3": 9.86, "formation_energy_eV_per_atom": -0.153, "band_gap_eV": 0.0, "magnetic_order": "none"}, "measured": ["Measured at 300 K: a = 4.945 Å (Routledge et al., Chemistry of Materials, 2021; COD 4003990). The relaxed volume is 0.4% smaller."], "notes_on_the_results": {"notes": ["Relaxed Mo₃Ga: space group Pm-3n, 8 atoms in the primitive cell, 15.06 Å³ per atom, 9.86 g/cm³", "Neighbours: Mo has 10 Mo (2 at 2.47 and 8 at 3.02 Å) and 4 Ga at 2.76 Å. Ga has 12 Mo at 2.76 Å [icosahedron].", "Formation energy: −0.153 eV per atom, from bcc Mo (space group Im-3m) and α-Ga (space group Cmce).", "Magnetism: no moments. No lower state came from starting with parallel spins.", "Band gap (vdW-DF3-opt2): none, so it is a metal. The density of states at the Fermi level, averaged over about 0.1 eV, is 0.46 per eV per atom."]}, "run_times": {"this_calculation": ["VASP, vdW-DF3-opt2 single point, 4 runs (8 atoms): from 47 s (256 k-points, light settings) to 62 s (256 k-points, spin-polarised, light settings) on 16 vCPUs (AMD EPYC), summing to 3.6 min.", "The learned potential PET-OMat, finite-difference Hessian to precondition DFT's relaxation (8 atoms): 8 s on 4 vCPUs (AMD EPYC).", "VASP, vdW-DF3-opt2 relaxation (8 atoms, 256 k-points, 3 steps): 2.1 min on 16 vCPUs (AMD EPYC).", "VASP, vdW-DF3-opt2 single point with band energies (8 atoms, 500 k-points, bands at 44 k-points): 87 s on 16 vCPUs (AMD EPYC).", "Together these used 1.9 vCPU-hours."]}}